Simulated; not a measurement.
{"formula": "SrBi2O4", "space_group": "I4_1", "property": "Pockels effect", "method": {"name": "r²SCAN perturbation theory for χ⁽²⁾, the Raman tensors, the Born charges and the vibrations at Γ, in a clamped cell at 0 K and at low optical frequency", "program": "The DFT code, with our own scripts for combining those by Veithen, Gonze and Ghosez's formula", "known_error": "In our tests on ten bulk crystals with gaps over 1.5 eV in r²SCAN, a main entry was typically 16% from the measured one and 0.6 to 1.3 times it, but three or four times off against films of AlN and GaN, and other entries were rougher."}, "notes": ["r is in Voigt's notation, with x, y and z along a, b and c. Symmetry gives the entries that aren't listed, and all change sign in the inverted crystal.", "Each largest value is over all polarisations of the light and directions of the field. The field's sense, which isn't given, is the one that makes r positive, and its parts' signs follow that.", "A field E changes the refractive index n by −n³rE/2.", "Where a cation has a lone pair, as Pb, Bi and Sn can, r²SCAN can greatly overstate the polar distortion, as it did in PbTiO₃ and Sn₂P₂S₆.", "The tests that give the known error had no compound of Bi.", "The values leave out spin–orbit coupling.", "The remaining notes are on the crystal's structure and ground state.", "With spin–orbit coupling a gap in r²SCAN is usually too narrow, so it needn't be nearer the real one than the gap without."], "caution": "The crystal's structure or ground state is in some doubt; see the notes after the results.", "values": {"largest_r_pm_per_V": 7.05, "largest_n3r_pm_per_V": 68.6, "largest_n3r_over_the_permittivity_along_the_field_pm_per_V": 4.18, "of_the_largest_r": {"light_polarised": "along c", "field": "along c", "electrons_part_pm_per_V": 0.78, "ions_part_pm_per_V": 6.27, "clamped_permittivity_along_the_field": 16.4, "vibrations_that_give_most": [{"frequency_cm-1": 216, "part_pm_per_V": 4.54, "kinetic_energy": "89% on O and 10% on Bi"}, {"frequency_cm-1": 360, "part_pm_per_V": 0.83, "kinetic_energy": "97% on O"}]}, "r_pm_per_V": {"r33": -7.05, "r41": 2.3, "r51": -1.82, "r13": -0.62}, "electrons_parts_pm_per_V": {"r33": -0.78, "r41": 0.0, "r51": 0.19, "r13": 0.19}, "ions_parts_pm_per_V": {"r33": -6.27, "r41": 2.3, "r51": -2.01, "r13": -0.82}, "refractive_indices_for_light_polarised": {"across c": 2.136, "along c": 2.135}}, "structure": {"cell": {"a": 6.901, "c": 11.013}, "sites": [["Sr", "4a", 0, 0, 0], ["Bi", "8b", 0.0454, 0.2527, 0.621], ["O", "8b", -0.0065, 0.295, 0.862], ["O", "8b", 0.142, 0.3278, 0.4376]], "relaxed_in": "r²SCAN", "starting_structure": "a calculated one from the Alexandria database"}, "ground_state": {"method": "r²SCAN", "program": "dft", "energy_above_hull_meV_per_atom": 113, "magnetic_order": "none"}, "notes_on_the_results": {"notes": ["The electrons' response keeps r²SCAN's own gap, which is about 2.8 eV on its k-mesh, though a mesh can miss the band edges. The cell is clamped, as above its acoustic resonances, so the part that a piezoelectric strain adds is left out.", "The product n³r is largest for about the same light and field as r.", "The ratio of n³r to the clamped permittivity along the field is largest for about the same light and field as r.", "The remaining notes are on the crystal's structure and ground state.", "The crystal's relaxation moved far from the starting structure.", "The crystal lies 113 meV per atom above another structure of this formula, one from the Materials Project in space group C2/m.", "Without spin–orbit coupling, a wide gap in r²SCAN of an oxide of Bi is typically within about 10% of the measured edge of absorption."]}, "run_times": {"this_property": ["r²SCAN DFPT Raman tensors and χ⁽²⁾ with their ground state (14 atoms, 4×4×4 k-mesh, further k-points of its own for the field's response): 61 s on 16 vCPUs (AMD EPYC).", "r²SCAN DFPT Γ-point phonons, permittivity and Born charges with their ground state (14 atoms, 4×4×4 k-mesh, further k-points of its own for the field's response): 41 s on 16 vCPUs (AMD EPYC).", "Together these used 27 vCPU-minutes."]}}